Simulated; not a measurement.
{"formula": "Zn2TiO4", "space_group": "P4_322", "property": "barrier to an ion's migration", "of": {"ion": "Zn", "charge": 2, "mechanism": "vacancy", "path": "the easiest that leads in all three directions"}, "method": {"name": "r²SCAN in a supercell, on paths from nudged elastic bands in the learned potential PET-MAD", "program": "The DFT code, with UPET 0.3.1 and ASE 3.30 for the paths", "known_error": "For doubly charged ions in crystals without moments we have compared only four barriers with measurements, which plain r²SCAN missed by 0.1 to 0.3 eV, three of them too low."}, "notes": ["The barrier is the least energy, above the lowest form of one isolated vacancy, at which the hops that were found join into one network in three directions. The energy to make the vacancy, its binding to other defects, and zero-point motion are left out.", "The supercell has 56 atoms and repeats every 8.5 Å, with the crystal's lattice held. The vacancy is made by removing Zn²⁺, against a uniform background charge, so no polaron goes with it.", "The potential's own figures, the hops' lengths and the size corrections come from structures that the learned potential PET-MAD relaxed and DFT didn't. The potential was trained on r²SCAN, and has no notion of charge.", "Each energy has its own size correction, for the strain between the defect and its periodic copies, which the potential finds in a cell of 280 atoms. By a sum over point charges, the charge's interaction with its copies makes the barrier too high by about 0.5 eV divided by the static permittivity, which wasn't calculated.", "An element's sites are numbered in the order in which the structure lists them.", "The search follows a limited number of forms and hops, and can miss a lower path.", "Fixed settings of the search for hops, unless a run says otherwise: BFGS relaxes the defect's forms to 0.015 eV/Å or for 150 steps, whichever comes first. Each hop is first relaxed halfway along, in up to 5 of the roomiest ways past the atoms in between. Only hops that may bear on a barrier, and a few more, get a band, by one of those ways. Another way gets one only if its middle lies below that band's top, so a lower way can be missed. A band starts with 5 to 9 images between its ends, and has springs of 1 eV/Å² and the improved tangent. FIRE moves it to 0.3 eV/Å or for 25 steps, and then, with its top image climbing and looser limits for the others, to 0.04 eV/Å or for 80 steps. A band that passes a resting place is split there. A top image that hasn't settled is then moved on its own, by BFGS. A hop is given up if its ends relax to other places, if over 0.12 eV/Å is left on its top image, or if an atom jumps over 2.2 Å between images. In a larger cell BFGS relaxes each form and saddle to 0.01 eV/Å or for 110 steps, with a saddle kept from moving along its band. Any band still running 120 minutes into the search is stopped, and so is any relaxation at 180 minutes.", "Fixed settings of DFT's correction of a hop: it takes up to 10 quasi-Newton steps, which start from the potential's force constants and move no atom over 0.2 Å. They end once the next is predicted to change the energy by under 0.02 eV, or 0.06 after the last that is allowed, and that change is added. A saddle whose first forces reach 0.15 eV/Å (rms) is also tested by a step off it, if any step is left.", "The remaining notes are on the crystal's structure and ground state.", "The gap in r²SCAN is typically 20 to 30% too narrow, by our tests."], "values": {"barrier_in_all_three_directions_eV": 1.72, "hops_calculated_in_DFT": [{"between": "Zn1 and Zn2", "length_Å": 3.5, "saddle_above_the_lowest_form_eV": 1.45}, {"between": "Zn2 and Zn2", "length_Å": 3.63, "direction": "along ⟨201⟩", "saddle_above_the_lowest_form_eV": 1.72}, {"between": "the split form on Zn1/Zn1 and Zn2", "atoms_move_in_step": false, "atoms_move_by_Å": [3.54, 1.65], "saddle_above_the_lowest_form_eV": 1.82}, {"between": "Zn1 and Zn2", "length_Å": 3.54, "saddle_above_the_lowest_form_eV": 1.84}], "energy_above_the_lowest_form_eV": {"the split form on Zn1/Zn1": 0.0, "Zn1": 0.03}, "neighbours_of_the_moving_ion": {"at_the_limiting_saddle": "4 O at 1.97 to 2.28 Å", "nearest_other_atom_there": "O at 2.36 Å", "nearest_O_there_had_they_not_moved": "1.98 to 2.37 Å", "nearest_O_when_it_is_on_its_lattice_site": "4 at 1.97 Å"}, "size_correction_in_the_barrier_eV": 0.03, "by_the_learned_potential_alone": {"barrier_in_all_three_directions_eV": 1.51, "energies_along_the_limiting_hop_without_size_correction_eV": [0.82, 1.08, 1.38, 1.48, 1.47, 1.48, 1.37, 1.08, 0.83], "limiting_hop_bows_by_Å": 0.0}}, "structure": {"cell": {"a": 5.999, "c": 8.38}, "sites": [["Zn", "4a", 0, 0.2432, 0], ["Zn", "4c", 0.2534, 0.2534, 0.625], ["Ti", "4b", 0.5, 0.2376, 0], ["O", "8d", 0.0244, 0.2646, 0.2503], ["O", "8d", 0.265, 0.4844, 0.0168]], "relaxed_in": "r²SCAN", "starting_structure": "a measured one from the Crystallography Open Database"}, "ground_state": {"method": "r²SCAN", "program": "dft", "energy_above_hull_meV_per_atom": 13, "magnetic_order": "none"}, "notes_on_the_results": {"notes": ["As the potential relaxes it, without DFT, the vacancy is split, with one Zn between two empty sites, Zn1 and Zn1, that lie 2.94 Å apart (that Zn has 4 O at 1.89 to 2.01 Å and 3 Zn at 2.73 to 3.14 Å). It is 0.02 eV higher at Zn1 and 0.89 eV higher at Zn2.", "On the potential's vacancy and saddle, r²SCAN found forces of 0.13 eV/Å (rms). Relaxing them in r²SCAN moved atoms by up to 0.04 Å. That took 1 step for the vacancy and 1 step for the saddle.", "Of 14 candidate hops, the potential has a finished band for 11. With no correction for the cell's size, it has the limiting hop's top at 1.48 eV. The lowest hops that this calculation left to the potential are one from the split form on Zn1/Zn1 to Zn1, of 1.65 Å, with its top at 0.19 eV; one from the split form on Zn1/Zn1 to Zn2, in which 2 atoms move, but not in step, by 3.49 and 1.65 Å, at 1.47 eV; one from Zn1 to Zn2, of 3.49 Å, at 1.47 eV.", "The easiest path, which crosses the crystal along c, takes 0.18 eV, by a calculation that rests partly on structures which only the potential relaxed.", "In the supercell the potential has 0.19 eV for the saddle that limits its own easiest path, and on the same structures, with no atom moved, a second potential, PET-OMat, has 0.22 eV."]}, "run_times": {"this_property": ["The learned potential PET-MAD, relaxations and nudged elastic bands for a vacancy's hops, then single points of the smaller cell in PET-OMat (55 atoms, at least 11 paths, minima and saddles relaxed again with 279 atoms): 11 min on 16 vCPUs (AMD EPYC).", "The learned potential PET-MAD, finite-difference Hessian to precondition DFT's steps, 6 runs (55 atoms): 32 to 59 s each on 4 vCPUs, summing to 4.1 min.", "r²SCAN single point, 12 runs (55 atoms, 1 k-point, charged cell): 9 to 26 s each on 4 vCPUs, summing to 2.5 min.", "Together these used 3.4 vCPU-hours."]}}